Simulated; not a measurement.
{"formula": "HfNiRhIr", "space_group": "Pmmm", "property": "electric field gradients and quadrupole couplings", "method": {"name": "r²SCAN", "program": "our DFT code", "known_error": "These runs use our DFT code's usual PAW data, as the ground state did."}, "notes": ["The gradients are for atoms at rest. Vzz is the tensor's principal value of largest size. A coupling is the size of eQVzz/h, for the isotope's tabulated quadrupole moment Q (Stone, IAEA, INDC(NDS)-0833, 2021).", "Spin–orbit coupling is left out, which can move the gradients at and beside Hf and Ir. In our tests it moved some heavy elements' by next to nothing, and Bi's in Bi₂Se₃ by over half.", "The gradients are those of the magnetic state, whose order, uneven filling of the orbitals or slight distortion can give a site a gradient or an asymmetry that the structure's symmetry forbids. Where it makes a site's atoms differ, the largest is given. An NQR line leaves out the hyperfine field of that order, which would split it."], "caution": "Some of these results are doubtful; see the notes after them.", "values": {"sites": {"Hf": {"Vzz_1e21_V_per_m2": 5.92, "asymmetry": 0.54, "isotope": "177Hf", "quadrupole_coupling_size_MHz": 482, "highest_NQR_line_MHz": 100}, "Ni": {"Vzz_1e21_V_per_m2": 0.79, "asymmetry": 0.6, "isotope": "61Ni", "quadrupole_coupling_size_MHz": 3.1, "highest_NQR_line_MHz": 1.64}, "Rh": {"Vzz_1e21_V_per_m2": -5.08, "asymmetry": 0.82}, "Ir": {"Vzz_1e21_V_per_m2": 10.2, "asymmetry": 0.96, "Vzz_axis": "along a", "isotope": "191Ir", "quadrupole_coupling_size_MHz": 201, "highest_NQR_line_MHz": 115}}}, "structure": {"cell": {"a": 3.761, "b": 3.897, "c": 3.936}, "sites": [["Hf", "1a", 0, 0, 0], ["Ni", "1g", 0, 0.5, 0.5], ["Rh", "1f", 0.5, 0.5, 0], ["Ir", "1d", 0.5, 0, 0.5]], "relaxed_in": "r²SCAN", "starting_structure": "a calculated one from the Alexandria database"}, "ground_state": {"method": "r²SCAN", "program": "our DFT code", "energy_above_hull_meV_per_atom": 15, "magnetic_order": "ferromagnetic", "kind_of_order_is_decided_in_this_method": false}, "notes_on_the_results": {"notes": ["By Löwdin's projections in our DFT code, Ir's d orbitals hold 8.02 electrons, and dxy + dx²−y² − (dxz + dyz)/2 − dz² is −0.06, with z along the axis of Vzz. These counts move charge from anions to cations, so they compare only between sites with like neighbours, and to about 0.03 electron. A positive imbalance makes Vzz more positive, but uneven p orbitals, which aren't counted, often outweigh it.", "The gradient at Ir is less sure than the known error says.", "The gradient at Ni is less sure than the known error says. In our repeats of gradients over 0.3 × 10²¹ V/m² that passed our other checks, our DFT code's and VASP's sizes differed by over a quarter at 17 of 48 sites of Ni, against 4% of the sites of most other elements.", "At Hf, Ni and Rh, a coarser mesh of k-points may change the gradient by up to a quarter, or by 0.04 × 10²¹ V/m² where it is small.", "Where the asymmetry is near 1, Vzz's sign and axis say little.", "The remaining notes are on the crystal's structure and ground state.", "The magnetic order is undecided, since the lowest states are too close to rank with confidence. DFT often gives a metal weak moments that the real one lacks, so this one's may not be real."]}, "run_times": {"this_property": ["Our DFT code, r²SCAN single point with electric field gradients (4 atoms, 16,800 k-points, spin-polarised): 69 s on 16 vCPUs (Intel Xeon).", "Our DFT code, r²SCAN single point with electric field gradients on a coarser k-mesh as a check (4 atoms, 6,720 k-points, spin-polarised): 93 s on 16 vCPUs (Intel Xeon).", "Our DFT code, r²SCAN single point (4 atoms, 3,456 k-points, spin-polarised): 55 s on 16 vCPUs (AMD EPYC).", "Together these used 58 vCPU-minutes."]}}